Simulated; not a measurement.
{"formula": "Y8Te4SeS3", "space_group": "R-3m", "property": "orbital make-up of the electronic states", "method": {"name": "r²SCAN+rVV10, with Löwdin's projections of the states", "program": "our DFT code", "known_error": "In our tests on 61 crystals, our DFT code and VASP agreed within 0.05 eV on a centre and 1 point on a share nine times in ten, but another choice of orbitals often changes a share by 10 to 60% of itself, and typically moves a centre by 0.1 eV, or by 0.3 for an early metal's d and 0.7 for a metal's p."}, "notes": ["Our DFT code projects the states on free atoms' orbitals, made orthogonal by Löwdin's method, and our own script averages over energy, so counts and shares are approximate.", "A shell's centre is the mean energy of the middle 80% of its filled states, over all its element's atoms, and its marks are the means around their 10% and 90% points. Its count includes its share of the bonds, so a formally empty shell has one too.", "Energies are from the Fermi level, and states are counted down to −17 eV. A shell may have gaps between its marks, so its centre is a mean and needn't be a level. Weight in a distant band can pull a mark far out, and the centre too.", "Densities of states are of both spins, and are converged to about 5%, except beside narrow peaks and in dips. Those at the Fermi level are averaged over about 0.1 eV, so beside a steep edge they take in its tail.", "The rest of the states lies in shells that aren't named, such as most elements' outer s, or in no orbital, as between the atoms. Most metals' empty p shells aren't projected on, so their neighbours' counts and shares take in part of that weight.", "The d shell of Y is wide enough to take in part of the neighbours' states, so its weight in the filled states and at the Fermi level can be too high.", "These states are calculated without spin–orbit coupling, which would split Se 4p and Te 5p."], "structure": {"cell": {"a": 8.201, "c": 20.742}, "sites": [["Y", "6c", 0, 0, 0.2342], ["Y", "18h", 0.1617, 0.8383, 0.0981], ["Te", "3a", 0, 0, 0], ["Te", "9e", 0.5, 0, 0], ["Se", "3b", 0, 0, 0.5], ["S", "9d", 0.5, 0, 0.5]], "relaxed_in": "r²SCAN+rVV10", "starting_structure": "a calculated one from the Alexandria database"}, "values": {"filled_shells": {"Y 4d": {"electrons_per_atom": 2.2, "centre_eV": null, "lower_mark_eV": null, "upper_mark_eV": -0.5}, "Te 5s": {"electrons_per_atom": 1.6, "centre_eV": -12.62, "lower_mark_eV": -13.0, "upper_mark_eV": -12.1}, "Te 5p": {"electrons_per_atom": 4.6, "centre_eV": -4.2, "lower_mark_eV": -5.7, "upper_mark_eV": -2.9}, "Se 4p": {"electrons_per_atom": 4.5, "centre_eV": -5.45, "lower_mark_eV": -6.4, "upper_mark_eV": -4.2}, "S 3p": {"electrons_per_atom": 4.6, "centre_eV": -5.76, "lower_mark_eV": -6.5, "upper_mark_eV": -4.7}}, "states_at_the_fermi_level_per_eV_per_atom": 0.31, "mean_states_per_eV_per_atom_in_ranges_from_the_fermi_level": {"−1.5 to 0 eV": 0.31, "−0.3 to 0 eV": 0.23, "0 to 0.3 eV": 0.49, "0 to 1.5 eV": 0.64}, "shares_at_the_fermi_level_percent": {"Y 4d": 86, "Te 5p": 5, "S 3p": 2, "Se 4p": 1, "the rest": 7}, "states_at_the_fermi_level_per_eV_per_atom_of_its_element": {"Y 4d": 0.53, "Te 5s": 0.004, "Te 5p": 0.06, "Se 4p": 0.027, "S 3p": 0.025}}, "ground_state": {"method": "r²SCAN+rVV10", "program": "our DFT code", "energy_above_hull_meV_per_atom": 40, "magnetic_order": "none"}, "notes_on_the_results": {"notes": ["Part of Y 4d lies far down, among the s bands, which pull its lower mark down to −10.1 eV, and can pull its centre too, which comes out at −3.59 eV, so neither is given as a value.", "Within 1.5 eV of the Fermi level the density of states, per eV and atom and averaged over about 0.1 eV, is highest (0.89) at the upper end of that range. Within 1.5 eV of the Fermi level it is lowest (0.15) at the lower end of that range."]}, "run_times": {"this_property": ["Our DFT code, r²SCAN+rVV10 single point with density of states (16 atoms, 6×6×6 k-mesh, 10×10×10 k-mesh for the density of states): 62 s on 16 vCPUs (Intel Xeon)."]}}